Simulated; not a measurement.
{"series": "Core levels after adsorption of AlMe2Cl on amorphous Al₂O₃", "what_changes": "how the surface is ended", "about": "These values are gathered from the members' own records, and the series may have further members that aren't given here. A pair of members is compared in the methods that have both. The methods disagree on it if two put it in opposite orders, each by more than any stated margin, and it's otherwise too close to tell if one is within that margin. Signs are counted likewise. A percentage is null where the mean size is within the margin. Agreement between methods doesn't show that they're right.", "quantities": [{"quantity": "Al 2p3/2 binding energy from the clean face's vacuum level, in eV", "methods_and_checks": ["Plane-wave PAW DFT in VASP 6.6.1, as the difference of total energies with and without a core hole, corrected on a surface for the hole's periodic images. Each functional takes the same structure, which r²SCAN+rVV10 in our DFT code relaxed, mostly from a learned potential's proposal. Each element's binding energies are tied to one measured line, so the functionals' agreement on their size shows little, and it's their changes between members that test them. The runs have a frozen core, and on our test molecules r²SCAN's 2p shifts of Al, Si, P and S were on average 6 to 7% larger than all-electron PySCF's, by up to 0.6 eV, and some metals' were off by as large a share or more. A small shift whose initial- and final-state parts nearly cancel can be off by a larger one. A member with unlike atoms of an element gives the sort that its note names. Unless the quantity names an element, that atom can be of another element from one member to the next, as the one that binds comes first. Outside metals each face has its own zero, its vacuum level, so a change of binding energy between faces includes that of their potentials, and spectra wouldn't show it as it stands. Members can differ in their site and coverage, and their own records have the known errors."], "members": [{"member": "bare amorphous Al₂O₃", "note": "2p3/2 of Al in AlMe2Cl, bonded to 2 C and Cl, and to O of the surface; its sort is unchecked against measurements", "r²SCAN": 79.15, "HSE06": 79.11, "PBEsol": 79.01}, {"member": "amorphous Al₂O₃ with 7.2 F per nm²", "note": "2p3/2 of Al in AlMe2Cl, bonded to 2 C and Cl, and to F of the surface; its sort is unchecked against measurements", "r²SCAN": 80.08, "HSE06": 80.07, "PBEsol": 79.93}, {"member": "amorphous Al₂O₃ with 7.2 OH per nm²", "note": "2p3/2 of Al in AlMe2Cl, bonded to 2 C and Cl, and to O of the surface; its sort is unchecked against measurements", "r²SCAN": 78.47, "HSE06": 78.41, "PBEsol": 78.32}], "agreement": {"margin": 0.1, "all methods": {"on_each_member's_sign": {"agree": 3, "disagree": 0}, "on_each_pair's_order": {"agree": 3, "disagree": 0}}, "HSE06 against r²SCAN": {"on_each_member's_sign": {"agree": 3, "disagree": 0}, "on_each_pair's_order": {"agree": 3, "disagree": 0}, "mean_difference": -0.0367, "mean_absolute_difference_as_percent_of_the_mean_size": 0.0, "mean_absolute_difference_in_changes_between_members_as_percent_of_their_mean_size": 3.1}, "PBEsol against r²SCAN": {"on_each_member's_sign": {"agree": 3, "disagree": 0}, "on_each_pair's_order": {"agree": 3, "disagree": 0}, "mean_difference": -0.147, "mean_absolute_difference_as_percent_of_the_mean_size": 0.2, "mean_absolute_difference_in_changes_between_members_as_percent_of_their_mean_size": 0.6}}}, {"quantity": "shift from free AlMe2Cl's Al bonded to 2 C and Cl, in eV", "methods_and_checks": ["Plane-wave PAW DFT in VASP 6.6.1, as the difference of total energies with and without a core hole, corrected on a surface for the hole's periodic images. Each functional takes the same structure, which r²SCAN+rVV10 in our DFT code relaxed, mostly from a learned potential's proposal. Each element's binding energies are tied to one measured line, so the functionals' agreement on their size shows little, and it's their changes between members that test them. The runs have a frozen core, and on our test molecules r²SCAN's 2p shifts of Al, Si, P and S were on average 6 to 7% larger than all-electron PySCF's, by up to 0.6 eV, and some metals' were off by as large a share or more. A small shift whose initial- and final-state parts nearly cancel can be off by a larger one. A member with unlike atoms of an element gives the sort that its note names. Unless the quantity names an element, that atom can be of another element from one member to the next, as the one that binds comes first. Outside metals each face has its own zero, its vacuum level, so a change of binding energy between faces includes that of their potentials, and spectra wouldn't show it as it stands. Members can differ in their site and coverage, and their own records have the known errors."], "members": [{"member": "bare amorphous Al₂O₃", "note": "2p3/2 of Al in AlMe2Cl, bonded to 2 C and Cl, and to O of the surface; counted from free AlMe2Cl's Al bonded to 2 C and Cl; its sort is unchecked against measurements", "r²SCAN": -1.31, "HSE06": -1.33, "PBEsol": -1.36}, {"member": "amorphous Al₂O₃ with 7.2 F per nm²", "note": "2p3/2 of Al in AlMe2Cl, bonded to 2 C and Cl, and to F of the surface; counted from free AlMe2Cl's Al bonded to 2 C and Cl; its sort is unchecked against measurements", "r²SCAN": -0.37, "HSE06": -0.37, "PBEsol": -0.44}, {"member": "amorphous Al₂O₃ with 7.2 OH per nm²", "note": "2p3/2 of Al in AlMe2Cl, bonded to 2 C and Cl, and to O of the surface; counted from free AlMe2Cl's Al bonded to 2 C and Cl; its sort is unchecked against measurements", "r²SCAN": -1.99, "HSE06": -2.02, "PBEsol": -2.05}], "agreement": {"margin": 0.1, "all methods": {"on_each_member's_sign": {"agree": 3, "disagree": 0}, "on_each_pair's_order": {"agree": 3, "disagree": 0}}, "HSE06 against r²SCAN": {"on_each_member's_sign": {"agree": 3, "disagree": 0}, "on_each_pair's_order": {"agree": 3, "disagree": 0}, "mean_difference": -0.0167, "mean_absolute_difference_as_percent_of_the_mean_size": 1.4, "mean_absolute_difference_in_changes_between_members_as_percent_of_their_mean_size": 1.9}, "PBEsol against r²SCAN": {"on_each_member's_sign": {"agree": 3, "disagree": 0}, "on_each_pair's_order": {"agree": 3, "disagree": 0}, "mean_difference": -0.06, "mean_absolute_difference_as_percent_of_the_mean_size": 4.9, "mean_absolute_difference_in_changes_between_members_as_percent_of_their_mean_size": 1.2}}}, {"quantity": "Cl 2p3/2 binding energy from the clean face's vacuum level, in eV", "methods_and_checks": ["Plane-wave PAW DFT in VASP 6.6.1, as the difference of total energies with and without a core hole, corrected on a surface for the hole's periodic images. Each functional takes the same structure, which r²SCAN+rVV10 in our DFT code relaxed, mostly from a learned potential's proposal. Each element's binding energies are tied to one measured line, so the functionals' agreement on their size shows little, and it's their changes between members that test them. The runs have a frozen core, and on our test molecules r²SCAN's 2p shifts of Al, Si, P and S were on average 6 to 7% larger than all-electron PySCF's, by up to 0.6 eV, and some metals' were off by as large a share or more. A small shift whose initial- and final-state parts nearly cancel can be off by a larger one. A member with unlike atoms of an element gives the sort that its note names. Unless the quantity names an element, that atom can be of another element from one member to the next, as the one that binds comes first. Outside metals each face has its own zero, its vacuum level, so a change of binding energy between faces includes that of their potentials, and spectra wouldn't show it as it stands. Members can differ in their site and coverage, and their own records have the known errors."], "members": [{"member": "bare amorphous Al₂O₃", "note": "2p3/2 of Cl in AlMe2Cl, bonded to Al, and to Al of the surface; its sort is unchecked against measurements", "r²SCAN": 205.45, "HSE06": 205.44, "PBEsol": 205.4}, {"member": "amorphous Al₂O₃ with 7.2 F per nm²", "note": "2p3/2 of Cl in AlMe2Cl, bonded to Al, and to Al of the surface; its sort is unchecked against measurements", "r²SCAN": 205.85, "HSE06": 205.85, "PBEsol": 205.8}, {"member": "amorphous Al₂O₃ with 7.2 OH per nm²", "note": "2p3/2 of Cl in AlMe2Cl, bonded to Al; its sort is unchecked against measurements", "r²SCAN": 203.98, "HSE06": 203.93, "PBEsol": 203.95}], "agreement": {"margin": 0.1, "all methods": {"on_each_member's_sign": {"agree": 3, "disagree": 0}, "on_each_pair's_order": {"agree": 3, "disagree": 0}}, "HSE06 against r²SCAN": {"on_each_member's_sign": {"agree": 3, "disagree": 0}, "on_each_pair's_order": {"agree": 3, "disagree": 0}, "mean_difference": -0.02, "mean_absolute_difference_as_percent_of_the_mean_size": 0.0, "mean_absolute_difference_in_changes_between_members_as_percent_of_their_mean_size": 2.7}, "PBEsol against r²SCAN": {"on_each_member's_sign": {"agree": 3, "disagree": 0}, "on_each_pair's_order": {"agree": 3, "disagree": 0}, "mean_difference": -0.0433, "mean_absolute_difference_as_percent_of_the_mean_size": 0.0, "mean_absolute_difference_in_changes_between_members_as_percent_of_their_mean_size": 1.1}}}, {"quantity": "shift from free AlMe2Cl's Cl bonded to Al, in eV", "methods_and_checks": ["Plane-wave PAW DFT in VASP 6.6.1, as the difference of total energies with and without a core hole, corrected on a surface for the hole's periodic images. Each functional takes the same structure, which r²SCAN+rVV10 in our DFT code relaxed, mostly from a learned potential's proposal. Each element's binding energies are tied to one measured line, so the functionals' agreement on their size shows little, and it's their changes between members that test them. The runs have a frozen core, and on our test molecules r²SCAN's 2p shifts of Al, Si, P and S were on average 6 to 7% larger than all-electron PySCF's, by up to 0.6 eV, and some metals' were off by as large a share or more. A small shift whose initial- and final-state parts nearly cancel can be off by a larger one. A member with unlike atoms of an element gives the sort that its note names. Unless the quantity names an element, that atom can be of another element from one member to the next, as the one that binds comes first. Outside metals each face has its own zero, its vacuum level, so a change of binding energy between faces includes that of their potentials, and spectra wouldn't show it as it stands. Members can differ in their site and coverage, and their own records have the known errors."], "members": [{"member": "bare amorphous Al₂O₃", "note": "2p3/2 of Cl in AlMe2Cl, bonded to Al, and to Al of the surface; counted from free AlMe2Cl's Cl bonded to Al; its sort is unchecked against measurements", "r²SCAN": 0.1, "HSE06": 0.11, "PBEsol": 0.04}, {"member": "amorphous Al₂O₃ with 7.2 F per nm²", "note": "2p3/2 of Cl in AlMe2Cl, bonded to Al, and to Al of the surface; counted from free AlMe2Cl's Cl bonded to Al; its sort is unchecked against measurements", "r²SCAN": 0.5, "HSE06": 0.53, "PBEsol": 0.43}, {"member": "amorphous Al₂O₃ with 7.2 OH per nm²", "note": "2p3/2 of Cl in AlMe2Cl, bonded to Al; counted from free AlMe2Cl's Cl bonded to Al; its sort is unchecked against measurements", "r²SCAN": -1.37, "HSE06": -1.39, "PBEsol": -1.42}], "agreement": {"margin": 0.1, "all methods": {"on_each_member's_sign": {"agree": 2, "disagree": 0, "too_close_to_tell": 1}, "on_each_pair's_order": {"agree": 3, "disagree": 0}}, "HSE06 against r²SCAN": {"on_each_member's_sign": {"agree": 2, "disagree": 0, "too_close_to_tell": 1}, "on_each_pair's_order": {"agree": 3, "disagree": 0}, "mean_difference": 0.00667, "mean_absolute_difference_as_percent_of_the_mean_size": 3.0, "mean_absolute_difference_in_changes_between_members_as_percent_of_their_mean_size": 2.7}, "PBEsol against r²SCAN": {"on_each_member's_sign": {"agree": 2, "disagree": 0, "too_close_to_tell": 1}, "on_each_pair's_order": {"agree": 3, "disagree": 0}, "mean_difference": -0.06, "mean_absolute_difference_as_percent_of_the_mean_size": 9.1, "mean_absolute_difference_in_changes_between_members_as_percent_of_their_mean_size": 1.1}}}, {"quantity": "C 1s binding energy from the clean face's vacuum level, in eV", "methods_and_checks": ["Plane-wave PAW DFT in VASP 6.6.1, as the difference of total energies with and without a core hole, corrected on a surface for the hole's periodic images. Each functional takes the same structure, which r²SCAN+rVV10 in our DFT code relaxed, mostly from a learned potential's proposal. Each element's binding energies are tied to one measured line, so the functionals' agreement on their size shows little, and it's their changes between members that test them. The runs have a frozen core, and on our test molecules r²SCAN's 2p shifts of Al, Si, P and S were on average 6 to 7% larger than all-electron PySCF's, by up to 0.6 eV, and some metals' were off by as large a share or more. A small shift whose initial- and final-state parts nearly cancel can be off by a larger one. A member with unlike atoms of an element gives the sort that its note names. Unless the quantity names an element, that atom can be of another element from one member to the next, as the one that binds comes first. Outside metals each face has its own zero, its vacuum level, so a change of binding energy between faces includes that of their potentials, and spectra wouldn't show it as it stands. Members can differ in their site and coverage, and their own records have the known errors."], "members": [{"member": "bare amorphous Al₂O₃", "note": "1s of C in AlMe2Cl, bonded to 3 H and Al; its sort is unchecked against measurements", "r²SCAN": 288.86, "HSE06": 288.9, "PBEsol": 288.92}, {"member": "amorphous Al₂O₃ with 7.2 F per nm²", "note": "1s of C in AlMe2Cl, bonded to 3 H and Al; its sort is unchecked against measurements", "r²SCAN": 289.29, "HSE06": 289.35, "PBEsol": 289.37}, {"member": "amorphous Al₂O₃ with 7.2 OH per nm²", "note": "1s of C in AlMe2Cl, bonded to 3 H and Al; its sort is unchecked against measurements", "r²SCAN": 288.45, "HSE06": 288.5, "PBEsol": 288.52}], "agreement": {"margin": 0.1, "all methods": {"on_each_member's_sign": {"agree": 3, "disagree": 0}, "on_each_pair's_order": {"agree": 3, "disagree": 0}}, "HSE06 against r²SCAN": {"on_each_member's_sign": {"agree": 3, "disagree": 0}, "on_each_pair's_order": {"agree": 3, "disagree": 0}, "mean_difference": 0.05, "mean_absolute_difference_as_percent_of_the_mean_size": 0.0, "mean_absolute_difference_in_changes_between_members_as_percent_of_their_mean_size": 2.4}, "PBEsol against r²SCAN": {"on_each_member's_sign": {"agree": 3, "disagree": 0}, "on_each_pair's_order": {"agree": 3, "disagree": 0}, "mean_difference": 0.07, "mean_absolute_difference_as_percent_of_the_mean_size": 0.0, "mean_absolute_difference_in_changes_between_members_as_percent_of_their_mean_size": 2.4}}}, {"quantity": "shift from free AlMe2Cl's C bonded to 3 H and Al, in eV", "methods_and_checks": ["Plane-wave PAW DFT in VASP 6.6.1, as the difference of total energies with and without a core hole, corrected on a surface for the hole's periodic images. Each functional takes the same structure, which r²SCAN+rVV10 in our DFT code relaxed, mostly from a learned potential's proposal. Each element's binding energies are tied to one measured line, so the functionals' agreement on their size shows little, and it's their changes between members that test them. The runs have a frozen core, and on our test molecules r²SCAN's 2p shifts of Al, Si, P and S were on average 6 to 7% larger than all-electron PySCF's, by up to 0.6 eV, and some metals' were off by as large a share or more. A small shift whose initial- and final-state parts nearly cancel can be off by a larger one. A member with unlike atoms of an element gives the sort that its note names. Unless the quantity names an element, that atom can be of another element from one member to the next, as the one that binds comes first. Outside metals each face has its own zero, its vacuum level, so a change of binding energy between faces includes that of their potentials, and spectra wouldn't show it as it stands. Members can differ in their site and coverage, and their own records have the known errors."], "members": [{"member": "bare amorphous Al₂O₃", "note": "1s of C in AlMe2Cl, bonded to 3 H and Al; counted from free AlMe2Cl's C bonded to 3 H and Al; its sort is unchecked against measurements", "r²SCAN": -1.05, "HSE06": -1.04, "PBEsol": -1.08}, {"member": "amorphous Al₂O₃ with 7.2 F per nm²", "note": "1s of C in AlMe2Cl, bonded to 3 H and Al; counted from free AlMe2Cl's C bonded to 3 H and Al; its sort is unchecked against measurements", "r²SCAN": -0.61, "HSE06": -0.59, "PBEsol": -0.62}, {"member": "amorphous Al₂O₃ with 7.2 OH per nm²", "note": "1s of C in AlMe2Cl, bonded to 3 H and Al; counted from free AlMe2Cl's C bonded to 3 H and Al; its sort is unchecked against measurements", "r²SCAN": -1.45, "HSE06": -1.45, "PBEsol": -1.48}], "agreement": {"margin": 0.1, "all methods": {"on_each_member's_sign": {"agree": 3, "disagree": 0}, "on_each_pair's_order": {"agree": 3, "disagree": 0}}, "HSE06 against r²SCAN": {"on_each_member's_sign": {"agree": 3, "disagree": 0}, "on_each_pair's_order": {"agree": 3, "disagree": 0}, "mean_difference": 0.01, "mean_absolute_difference_as_percent_of_the_mean_size": 1.0, "mean_absolute_difference_in_changes_between_members_as_percent_of_their_mean_size": 2.4}, "PBEsol against r²SCAN": {"on_each_member's_sign": {"agree": 3, "disagree": 0}, "on_each_pair's_order": {"agree": 3, "disagree": 0}, "mean_difference": -0.0233, "mean_absolute_difference_as_percent_of_the_mean_size": 2.3, "mean_absolute_difference_in_changes_between_members_as_percent_of_their_mean_size": 2.4}}}, {"quantity": "shift from the substrate's own line, of a surface atom that the species has changed, in eV", "methods_and_checks": ["Plane-wave PAW DFT in VASP 6.6.1, as the difference of total energies with and without a core hole, corrected on a surface for the hole's periodic images. Each functional takes the same structure, which r²SCAN+rVV10 in our DFT code relaxed, mostly from a learned potential's proposal. Each element's binding energies are tied to one measured line, so the functionals' agreement on their size shows little, and it's their changes between members that test them. The runs have a frozen core, and on our test molecules r²SCAN's 2p shifts of Al, Si, P and S were on average 6 to 7% larger than all-electron PySCF's, by up to 0.6 eV, and some metals' were off by as large a share or more. A small shift whose initial- and final-state parts nearly cancel can be off by a larger one. A member with unlike atoms of an element gives the sort that its note names. Unless the quantity names an element, that atom can be of another element from one member to the next, as the one that binds comes first. Outside metals each face has its own zero, its vacuum level, so a change of binding energy between faces includes that of their potentials, and spectra wouldn't show it as it stands. Members can differ in their site and coverage, and their own records have the known errors."], "members": [{"member": "bare amorphous Al₂O₃", "note": "1s of surface O bonded to 2 Al, and to Al of the species; its sort is unchecked against measurements", "r²SCAN": 0.02, "HSE06": 0.03, "PBEsol": 0.04}, {"member": "amorphous Al₂O₃ with 7.2 F per nm²", "note": "2p3/2 of surface Al bonded to F and 3 O, and to Cl of the species; its sort is unchecked against measurements", "r²SCAN": 0.61, "HSE06": 0.59, "PBEsol": 0.51}, {"member": "amorphous Al₂O₃ with 7.2 OH per nm²", "note": "1s of surface O bonded to H and Al, and to Al of the species; its sort is unchecked against measurements", "r²SCAN": 2.09, "HSE06": 2.08, "PBEsol": 1.98}], "agreement": {"margin": 0.1, "all methods": {"on_each_member's_sign": {"agree": 2, "disagree": 0, "too_close_to_tell": 1}, "on_each_pair's_order": {"agree": 3, "disagree": 0}}, "HSE06 against r²SCAN": {"on_each_member's_sign": {"agree": 2, "disagree": 0, "too_close_to_tell": 1}, "on_each_pair's_order": {"agree": 3, "disagree": 0}, "mean_difference": -0.00667, "mean_absolute_difference_as_percent_of_the_mean_size": 1.5, "mean_absolute_difference_in_changes_between_members_as_percent_of_their_mean_size": 1.4}, "PBEsol against r²SCAN": {"on_each_member's_sign": {"agree": 2, "disagree": 0, "too_close_to_tell": 1}, "on_each_pair's_order": {"agree": 3, "disagree": 0}, "mean_difference": -0.0633, "mean_absolute_difference_as_percent_of_the_mean_size": 8.5, "mean_absolute_difference_in_changes_between_members_as_percent_of_their_mean_size": 6.3}}}]}